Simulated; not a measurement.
{"formula": "Cr2Rh3Ir3", "space_group": "P-6m2", "property": "electric field gradients and quadrupole couplings", "method": {"name": "r²SCAN", "program": "dft", "known_error": "These runs use the DFT code's usual PAW data, as the ground state did."}, "notes": ["The gradients are for atoms at rest. Vzz is the tensor's principal value of largest size. A coupling is the size of eQVzz/h, for the isotope's tabulated quadrupole moment Q (Stone, IAEA, INDC(NDS)-0833, 2021). A site's number counts its element's sites in the structure's order.", "Spin–orbit coupling is left out, which can move the gradients at and beside Ir. In our tests it moved some heavy elements' by next to nothing, and Bi's in Bi₂Se₃ by over half.", "The remaining notes are on the crystal's structure and ground state.", "r²SCAN puts the magnetic metals Cr, Fe and Co too low in energy beside many of their compounds, so one that has been made can seem unstable, most of all where that element is among its competing phases.", "r²SCAN can give a metal moments that are too large, or that the real one lacks, and can choose the wrong order."], "caution": "Some of these results are doubtful; see the notes after them.", "structure": {"cell": {"a": 5.397, "c": 4.312}, "sites": [["Cr", "1a", 0, 0, 0], ["Cr", "1d", "1/3", "2/3", 0.5], ["Rh", "3j", 0.4992, 0.5008, 0], ["Ir", "3k", 0.8347, 0.1653, 0.5]], "relaxed_in": "r²SCAN", "starting_structure": "a calculated one from the Open Quantum Materials Database"}, "values": {"sites": {"Cr1": {"Vzz_1e21_V_per_m2": -1.53, "asymmetry": 0.0, "isotope": "53Cr", "quadrupole_coupling_size_MHz": 5.54, "highest_NQR_line_MHz": 2.77}, "Cr2": {"Vzz_1e21_V_per_m2": 0.6, "asymmetry": 0.0, "isotope": "53Cr", "quadrupole_coupling_size_MHz": 2.19, "highest_NQR_line_MHz": 1.1}, "Rh": {"Vzz_1e21_V_per_m2": 2.76, "asymmetry": 0.86}, "Ir": {"Vzz_1e21_V_per_m2": -5.98, "asymmetry": 0.01, "Vzz_axis": "at 36° to its shortest bond (to Cr)", "isotope": "191Ir", "quadrupole_coupling_size_MHz": 118, "highest_NQR_line_MHz": 59.0}}}, "ground_state": {"method": "r²SCAN", "program": "dft", "energy_above_hull_meV_per_atom": 30, "magnetic_order": "ferrimagnetic", "kind_of_order_is_decided_in_this_method": false}, "notes_on_the_results": {"notes": ["At Ir, a coarser mesh of k-points changes the gradient by 7%.", "Among the atoms of Ir, Vzz lies along 6 different directions.", "By Löwdin's projections in the DFT code, Ir's d orbitals hold 7.87 electrons, and dxy + dx²−y² − (dxz + dyz)/2 − dz² is +0.01, with z along the axis of Vzz. These counts move charge from anions to cations, so they compare only between sites with like neighbours, and to about 0.03 electron. A positive imbalance makes Vzz more positive, but uneven p orbitals, which aren't counted, often outweigh it.", "The gradient at Ir is less sure than the known error says.", "At Cr1, Cr2 and Rh, a coarser mesh of k-points may change the gradient by up to a quarter, or by 0.04 × 10²¹ V/m² where it is small.", "The gradients are those of the magnetic state, whose order, uneven filling of the orbitals or slight distortion can give a site a gradient or an asymmetry that the structure's symmetry forbids. Where it makes a site's atoms differ, the largest is given. Vzz runs from −1.53 to −0.84 at Cr1 and from +0.92 to +2.76 at Rh. An NQR line leaves out the hyperfine field of that order, which would split it.", "Where the asymmetry is near 1, Vzz's sign and axis say little.", "The remaining notes are on the crystal's structure and ground state.", "The magnetic order is undecided, since the lowest states are too close to rank with confidence.", "In its magnetic order, a distortion shifts atoms by up to 0.01 Å, which is averaged out in the structure that is given."]}, "run_times": {"this_property": ["r²SCAN single point with electric field gradients (32 atoms, 224 k-points, spin-polarised): 6.9 min on 16 vCPUs (Intel Xeon).", "r²SCAN single point with electric field gradients on a coarser k-mesh as a check (32 atoms, 128 k-points, spin-polarised): 5.6 min on 16 vCPUs (Intel Xeon).", "r²SCAN single point (32 atoms, 300 k-points, spin-polarised): 9.2 min on 16 vCPUs (AMD EPYC).", "Together these used 5.8 vCPU-hours."]}}